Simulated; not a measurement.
{"formula": "LaInGa", "space_group": "Imma", "property": "Bader charges", "method": {"name": "r²SCAN, with Bader's analysis of the density", "program": "our DFT code", "known_error": "In our tests on over 100 crystals, our DFT code's and VASP's mean charges of an element differed by 0.01 e in the median, and by about 0.3 e at most, in perchlorates, where our DFT code's match a calculation with all the electrons."}, "notes": ["A Bader charge is not an oxidation state: in a salt it's usually smaller, and in an alloy it also counts how the atoms share the space.", "Our own script averages the atoms' charges, and gives any maximum of the density on a bond between two like atoms of a non-metal or metalloid to those atoms.", "Electrons between the atoms, as in an electride, count as an atom's unless the density has a maximum there."], "structure": {"cell": {"a": 4.529, "b": 9.075, "c": 7.848}, "sites": [["La", "4a", 0, 0, 0], ["In", "4e", 0, 0.25, 0.3478], ["Ga", "4e", 0, 0.25, 0.682]], "relaxed_in": "r²SCAN", "starting_structure": "a calculated one from the Alexandria database"}, "values": {"mean_charges_e": {"La": 1.45, "In": -0.77, "Ga": -0.68}, "mean_basin_volumes_Å3": {"La": 25.5, "In": 29.8, "Ga": 25.4}}, "ground_state": {"method": "r²SCAN", "program": "our DFT code", "energy_above_hull_meV_per_atom": 51, "magnetic_order": "none"}, "run_times": {"this_property": ["Our DFT code, r²SCAN single point with Bader charges (6 atoms, 576 k-points): 38 s on 4 vCPUs (Intel Xeon)."]}}